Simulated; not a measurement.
{"formula": "Sr3ZnPtO6", "space_group": "R-3c", "property": "point defect", "of": {"defect": "F on O's site"}, "method": {"name": "r²SCAN supercell at one k-point, searched from several starting structures in PBEsol, corrected for its size, and set against HSE06's band edges", "program": "VASP 6.6.1, with our DFT code for the band edges and the permittivity, and pydefect 0.10.1 for the correction"}, "notes": ["Charges from +1 to −1 were calculated, in a supercell of 66 atoms whose images lie 9.6 Å apart. There, at one mean-value k-point, away from Γ, VASP relaxed twelve defect structures with PBEsol, and then, with r²SCAN, the best at each charge that the defect held. A relaxation stops, often at its first step in the second functional, once it is predicted to gain under 4 meV more in the first or 8 meV in the second, and that gain is counted. One that runs out of steps may have up to 50 meV left. The size correction (after Kumagai and Oba) uses a static permittivity of 12.9 to 13.5 by axis.", "The band edges are HSE06's, by our DFT code, 4.4 eV apart. Aligned by the mean electrostatic potential, HSE06's valence-band top lies 0.88 eV below r²SCAN's, and its conduction-band bottom 0.47 eV above r²SCAN's, whose gap is 3.04 eV with the supercell's settings. These values leave out spin–orbit coupling, which narrows the ground state's gap by 0.07 eV. Unless it is said below, a deep level stays put while those edges move, so its depth changes by that edge's shift.", "Only the nearest neighbours are listed, so longer bonds may be left out.", "The remaining notes are on the crystal's structure and ground state.", "In our tests on compounds of Rh, Ir, Pd, Pt or Au with oxygen or a halogen, the gap in r²SCAN was typically 30 to 50% narrower than HSE06's, which may itself be too wide."], "caution": "Some of these results are doubtful; see the notes after them.", "values": {"stable_charges": null, "transition_levels": null, "formation_energy_with_fermi_level_at_valence_band_top_eV": null, "formation_energy_with_fermi_level_in_mid_gap_eV": null}, "structure": {"cell": {"a": 9.602, "c": 11.245}, "sites": [["Sr", "18e", 0.3644, 0, 0.25], ["Zn", "6a", 0, 0, 0.25], ["Pt", "6b", 0, 0, 0], ["O", "36f", 0.0202, 0.1727, 0.3861]], "relaxed_in": "r²SCAN", "starting_structure": "a measured one from the Crystallography Open Database"}, "ground_state": {"method": "r²SCAN", "program": "our DFT code", "energy_above_hull_meV_per_atom": 0, "magnetic_order": "none"}, "notes_on_the_results": {"notes": ["The defect's levels aren't settled, since at a charge of −1 a run didn't finish or didn't settle.", "The study goes on without counting those runs of the defect, so none of the numbers below is settled. As the Fermi level rises through the gap, the defect's charge goes from +1 to 0, then −1. (+1/0) lies 2.17 eV above the valence-band top and 2.23 eV below the conduction-band bottom. (0/−1) lies 2.51 eV above the valence-band top and 1.88 eV below the conduction-band bottom. A missing state could only deepen the donor level.", "At a charge of +1, it has 1 Pt at 2.11 Å, 4 Sr at 2.51 to 2.82 Å and 1 Zn at 2.68 Å, where O had 1 Pt at 2.03 Å, 1 Zn at 2.19 Å and 4 Sr at 2.47 to 2.71 Å, and lies 0.3 Å off the site. At a charge of 0, with one unpaired electron and 87% of the atoms' spin on one Pt and one O, it has 3 Sr at 2.32 to 2.56 Å, 1 Pt at 2.45 Å, 1 Zn at 2.78 Å and 1 O at 2.82 Å, where O had 1 Pt at 2.03 Å, 1 Zn at 2.19 Å and 4 Sr at 2.47 to 2.71 Å (of which 1 Sr is now 2.95 Å away), and lies 0.5 Å off the site. At a charge of −1, it has 1 Zn at 2.04 Å and 3 Sr at 2.39 to 2.49 Å, where O had 1 Pt at 2.03 Å, 1 Zn at 2.19 Å and 4 Sr at 2.47 to 2.71 Å (of which 2 Sr are now 3.94 to 4.02 Å away and 1 Pt is now 2.95 Å away), and lies 1.6 Å off the site.", "Formation energy, not settled: 1.93 eV with the Fermi level in mid-gap (−0.23 eV at the valence-band top and 0.05 eV at the conduction-band bottom), under the conditions of growth that favour the defect most, with chemical potentials, counted from the elements at 0 K, of −4.19 eV for F and −1.68 eV for O, in equilibrium with solid SrF₂ from the Materials Project, solid Pt₇Zn (structure by analogy) and solid SrZnO₂ from the Materials Project. Where the energy is below zero, the defect would form until it had moved the Fermi level.", "At a charge of +1 the defect can capture an electron from the conduction-band bottom, which frees 2.23 eV. Its luminescence isn't settled, since its levels aren't, so these numbers are only for information. The atoms then move, by 3.7 amu^½ Å in mass-weighted distance, and give 1.44 eV to phonons, so the emission peaks at 0.78 eV. Of that relaxation, 0.26 eV is the correction for the cell's size, mostly for the ions' polarisation beyond it. The motion and its forces are only those within the cell. By the forces that set off that motion, the phonons' mean energy is 48 meV, and so the Huang–Rhys factor is 30. That makes the band 0.62 eV wide at half its height in the cold, and 0.73 eV at 300 K. The two states' parabolas cross 0.11 eV up, which is the classical barrier to capture without light. Any error in HSE06's gap passes into these energies.", "At a charge of −1 at least one starting structure didn't settle, or rearranged the whole cell, and is left out."], "on_the_method": {"known_error": "Twenty donors' levels were 0.15 eV from measured ones on average, but the seven deeper than 0.1 eV were 0.4 off and the worst 1.4; formation energies were 0.5 eV off for Schottky and Frenkel pairs, nearly all in halides, and a like calculation of neutral oxygen vacancies was 0.8 eV off."}}, "run_times": {"this_property": ["Our DFT code, r²SCAN single point (22 atoms, 32 k-points): 11 s on 4 vCPUs (Intel Xeon).", "Our DFT code, HSE06 single point with band energies (22 atoms, 3×3×3 k-mesh, bands at 2 k-points): 35 s on 16 vCPUs (AMD EPYC).", "Our DFT code, r²SCAN single point with band energies (22 atoms, 80 k-points, bands at 4 k-points): 19 s on 4 vCPUs (Intel Xeon).", "Our DFT code, r²SCAN DFPT Γ-point phonons, permittivity and Born charges with their ground state (22 atoms, 32 k-points, further k-points of its own for the field's response): 57 s on 16 vCPUs (Intel Xeon).", "pydefect, finite-size charge corrections, 11 runs: 2 to 3 s each on 4 vCPUs (AMD EPYC), summing to 29 s.", "Its runs, timed or not, include those on the perfect crystal, and any on an element, but not those behind its hull of competing phases."]}}